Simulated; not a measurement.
{"formula": "CsAg3ZrSe4", "space_group": "P-43m", "property": "effective masses", "method": {"name": "r²SCAN+rVV10 without spin–orbit coupling or phonons, as the bare bands' conductivity masses, averaged over each edge's carriers at 300 K", "program": "The DFT code and BoltzTraP2 26.3.1", "known_error": "In our tests against HSE06 with spin–orbit coupling, r²SCAN's mean masses were 8% off for the electrons of 12 semiconductors and 13% off for the holes of nine, which were mostly too light."}, "notes": ["The distance to the next band is the least at one k-point, among the states within 0.1 eV of the edge.", "Spin–orbit coupling splits a degenerate valence top, and in our tests on nine cubic crystals made the holes' density-of-states mass 1.8 times lighter.", "The remaining notes are on the crystal's structure and ground state.", "r²SCAN+rVV10 puts Cu's and Ag's filled d levels too high, so such a compound's gap is typically 0.6 to 1.1 eV too narrow, and can close."], "values": {"electron_mass_mₑ": 0.31, "electron_density_of_states_mass_mₑ": 0.3, "effective_density_of_conduction_states_at_300_K_per_cm3": 4.1e+18, "conduction_bottom_at": "Γ", "distance_to_the_next_conduction_band_eV": 1.3, "hole_mass_mₑ": 0.92, "hole_density_of_states_mass_mₑ": 2.3, "effective_density_of_valence_states_at_300_K_per_cm3": 8.7e+19, "valence_top_at": "R", "distance_to_the_next_valence_band_eV": 0.0}, "structure": {"cell": {"a": 6.627}, "sites": [["Cs", "1a", 0, 0, 0], ["Ag", "3c", 0, 0.5, 0.5], ["Zr", "1b", 0.5, 0.5, 0.5], ["Se", "4e", 0.2813, 0.2813, 0.2813]], "relaxed_in": "r²SCAN+rVV10", "starting_structure": "a calculated one from the Open Quantum Materials Database"}, "ground_state": {"method": "r²SCAN+rVV10", "program": "dft", "energy_above_hull_meV_per_atom": 134, "magnetic_order": "none"}, "notes_on_the_results": {"notes": ["Three bands meet at the valence top, to within 5 meV."]}, "run_times": {"this_property": ["r²SCAN+rVV10 single point with band energies, 2 runs (9 atoms, 32 k-points): 17 s (bands at 19 k-points) and 40 s (bands at 57 k-points) on 4 vCPUs (Intel Xeon).", "r²SCAN+rVV10 single point with band energies, 4 runs (9 atoms, 32 k-points): from 19 s (bands at 126 k-points) to 31 s (bands at 320 k-points) on 16 vCPUs (Intel Xeon), summing to 1.7 min.", "BoltzTraP2, band interpolation and Boltzmann transport (9 atoms, 4 bands, 246 irreducible k-points): 11 s on 4 vCPUs (AMD EPYC).", "Together these used 32 vCPU-minutes."]}}